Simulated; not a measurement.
{"formula": "SrClF", "space_group": "P4/nmm", "property": "the elastic constants, and the bulk, shear and Young's moduli", "method": {"name": "small strains, starting from the crystal as relaxed in revPBE", "program": "our DFT code", "run_in": "revPBE", "as_run": ["Our DFT code strained the relaxed crystal, in revPBE."], "in_general": "The cell is strained slightly along each independent direction, its atoms are relaxed, and the elastic constants are read from the stresses, in the ground state's own method and magnetic order. The moduli are Hill's means for a dense polycrystal at 0 K. They say how a perfect crystal gives at first, and nothing of when it yields or breaks. Our DFT code, VASP or ABINIT gives the forces and stresses, and our own scripts fit the constants to them. Outside our DFT code they also relax the atoms, and they correct VASP's stress for its cutoff."}, "notes": ["Our DFT code strained the relaxed crystal, in revPBE."], "values": {"bulk_modulus_in_GPa": 40, "shear_modulus_in_GPa": 19, "Young's_modulus_in_GPa": 49}, "structure": {"origin_choice": 2, "cell": {"a": 4.228, "c": 7.178}, "sites": [["Sr", "2c", 0.25, 0.25, 0.1989], ["Cl", "2c", 0.25, 0.25, 0.6443], ["F", "2a", 0.75, 0.25, 0]], "relaxed_in": "revPBE", "starting_structure": "a measured one from the Crystallography Open Database"}, "notes_on_the_results": {"notes": ["Elastic constants in GPa (atoms relaxed under strains of about 1%, x along a and y in the plane of a and b): C₁₁ = 71.4, C₁₂ = 21.4, C₁₃ = 31.0, C₃₃ = 50.2, C₄₄ = 19.9, C₆₆ = 21.6.", "A polycrystal, by Hill's mean: bulk modulus 39.8 GPa, shear modulus 18.9 GPa, Young's modulus 49.0 GPa, Poisson's ratio 0.29."]}, "run_times": {"this_calculation": ["Our DFT code, revPBE relaxation in a fixed cell for the elastic constants, 5 runs (6 atoms, 150 k-points): from 3 s (1 step) to 9 s (4 steps) on 4 vCPUs (Intel Xeon), summing to 36 s."]}}